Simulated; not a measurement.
{"formula": "ZnCrSnSe4", "space_group": "Imma", "property": "magnetic moments under pressure", "method": {"name": "r²SCAN, from cells of slightly less and more volume with the shape and atoms relaxed, at 0 K", "program": "dft", "known_error": "In our tests of r²SCAN on three strongly magnetic metals, the net moment's fall with pressure was within 12% of the measured one in two of them, but three times too small in YFe₂, and in 29 crystals whose d ln m/d ln V was 1 or more, another meta-GGA found no magnetic order in half, and typically differed by a factor of two in the rest."}, "notes": ["The values leave out spin–orbit coupling.", "The remaining notes are on the crystal's structure and ground state.", "Without a U, r²SCAN can turn an insulating sulfide or selenide with moments into a metal, as r²SCAN did GaV₄S₈ in our tests, though most such metals had no gap in HSE06 either.", "r²SCAN can give a metal moments that are too large, or that the real one lacks, and can choose the wrong order."], "values": {"log_moment_slope_with_log_volume": 0.55, "hydrostatic_bulk_modulus_GPa": 64.0}, "structure": {"cell": {"a": 7.733, "b": 7.726, "c": 10.929}, "sites": [["Zn", "4e", 0, 0.25, 0.629], ["Cr", "4c", 0.25, 0.25, 0.25], ["Sn", "4a", 0, 0, 0], ["Se", "8h", 0, 0.0235, 0.2516], ["Se", "8i", 0.2464, 0.25, 0.4834]], "relaxed_in": "r²SCAN", "starting_structure": "a calculated one from the Alexandria database"}, "ground_state": {"method": "r²SCAN", "program": "dft", "energy_above_hull_meV_per_atom": 81, "magnetic_order": "ferromagnetic"}, "notes_on_the_results": {"notes": ["With 2% less and more volume (steps of 0.02 in ln V), and the shape and atoms relaxed, in the same magnetic order, the pressure changes by +1.34 and −1.22 GPa, which is a bulk modulus of 64.0 GPa. Each 1% of volume changes a by 0.41%, b by 0.33% and c by 0.26%.", "The integral of the spin density's size, which is 0.57 μB per atom, changes by −1.10% when squeezed and by +1.10% when stretched, so d ln m/d ln V is 0.55. The net moment changes by 0.000 and −0.004 μB per formula unit."]}, "run_times": {"this_property": ["r²SCAN relaxation in a fixed cell, 8 runs (14 atoms, 300 k-points, spin-polarised): from 31 s (2 steps) to 60 s (4 steps) on 16 vCPUs (AMD EPYC), summing to 6.4 min."]}}